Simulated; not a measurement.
{"formula": "Rb3NpSb2Te6", "space_group": "C2/m", "property": "Mössbauer parameters", "of": {"nucleus": "237Np"}, "method": {"name": "r²SCAN+rVV10", "program": "dft", "known_error": "In our tests its isomer shifts missed 6 measured ones by 6 mm/s on average, of a range of 92."}, "notes": ["The parameters are for atoms at rest. They are calculated with harder PAW data than usual. Velocities are for the γ ray of 59.54 keV. The coupling is eQVzz, for the ground level's tabulated quadrupole moment Q of +3886 mb (Stone, IAEA, INDC(NDS)-0833, 2021).", "The isomer shift is against NpAl₂, from the density at the nucleus by a straight line that is fitted to the measured shifts of 6 sites. So few sites, of which only one is in a metal, make the known error itself unsure. The one of Np(VI) was missed by 16 mm/s when it was left out of the fit. We haven't compared this nucleus's calculated couplings with measured ones.", "Spin–orbit coupling is left out, which can move the gradients at and beside Np, Sb and Te. In our tests it moved some heavy elements' by next to nothing, and Bi's in Bi₂Se₃ by over half.", "The gradients are those of the magnetic state, whose order, uneven filling of the orbitals or slight distortion can give a site a gradient or an asymmetry that the structure's symmetry forbids.", "The remaining notes are on the crystal's structure and ground state.", "A partly filled 5f shell has several states in r²SCAN, and a calculation can end in one that is up to 0.1 eV per atom above the lowest, with another gap and another ranking of the magnetic orders.", "The ground state's moments on neptunium are the spins alone, without the orbital moments that spin–orbit coupling brings. The real moments on neptunium, and their order, may be quite different, or they may vanish.", "With moments on an open 5f shell, the gap in r²SCAN+rVV10 was typically one to two thirds of HSE06's in our tests, both without spin–orbit coupling, which may narrow them.", "With spin–orbit coupling a gap in r²SCAN+rVV10 is usually too narrow, so it needn't be nearer the real one than the gap without.", "r²SCAN+rVV10 can choose the wrong magnetic order, or give one to a crystal that really has none."], "caution": "The crystal's structure or ground state is in some doubt; see the notes after the results.", "structure": {"cell": {"a": 7.848, "b": 13.593, "c": 8.854, "beta": 107.21}, "sites": [["Rb", "2a", 0, 0, 0], ["Rb", "4g", 0, 0.3356, 0], ["Np", "2d", 0, 0.5, 0.5], ["Sb", "4h", 0, 0.167, 0.5], ["Te", "4i", 0.2266, 0, 0.7013], ["Te", "8j", 0.2378, 0.3298, 0.7023]], "relaxed_in": "r²SCAN+rVV10", "starting_structure": "a calculated one from the Alexandria database"}, "values": {"sites": {"Np": {"isomer_shift_mm_per_s": 23, "quadrupole_coupling_mm_per_s": null}}}, "ground_state": {"method": "r²SCAN+rVV10", "program": "dft", "energy_above_hull_meV_per_atom": 6, "magnetic_order": "antiferromagnetic"}, "notes_on_the_results": {"notes": ["At Np the calculation gives a quadrupole coupling eQVzz of +10.01 mm/s, from Vzz = +5.12 at 57° to its shortest bond (to Te) and η = 0.10, with Vzz in 10²¹ V/m².", "No quadrupole coupling is given as a value, since the f shell may be partly filled, and this calculation can't be relied on for which of its orbitals are filled.", "No hyperfine field is given, since at Np it usually comes mostly from the 5f electrons' orbital moment, which needs spin–orbit coupling.", "The remaining notes are on the crystal's structure and ground state.", "The spins lie 7.8 Å or more apart and hardly couple, so they would be paramagnetic at all but the lowest temperatures.", "The ground state's band edges weren't searched for again with spin–orbit coupling, so its gap with that may be too wide."]}, "run_times": {"this_property": ["r²SCAN+rVV10 single point with electric field gradients (24 atoms, 48 k-points, spin-polarised, 800 eV cutoff): 2.5 min on 32 vCPUs (AMD EPYC)."]}}